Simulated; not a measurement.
{"material": "amorphous Er₂Ti₂O₇ on 4H-SiC", "family": "amorphous insulators on GaN and silicon carbide", "design": {"channel": "4H-SiC", "host": "Ti", "guest": "Er", "share": 0.5, "nitrogen": 0}, "what": "one periodic stack of amorphous Er₂Ti₂O₇ and 4H-SiC(0001), with two interfaces", "formula": "Er18Ti18C120H24O75Si120", "method": "Quenched from the melt with the learned potential PET-MAD, and partly relaxed in r²SCAN (our DFT code) with the channel's inner planes held. The barriers use this stack's line-up, HSE06 edges for the channel, and dielectric-dependent PBE0 edges for the vibrating glass. The channel is two mirrored halves, whose backs are capped with hydrogen and face each other across a gap.", "check_against_measurements": {"summary": "Barriers for holes were compared with 18 photoemission values from three groups, mostly of simple oxides on GaN. A change of insulator within one group's values was 0.63 eV off, against 1.03 eV for predicting no change, but among the metal oxides alone it was hardly better than predicting no change. Barriers for electrons failed the same check (1.6 eV off, no better than no change), and oxynitrides, the interface's own dipole and the other properties are unchecked.", "properties": {"barrier for holes": {"bar": "missed, with an error in a change of 0.63 eV, where 0.5 was allowed and predicting no change gives 1.03", "least_change_taken_as_resolved": "0.65 eV"}}, "failed": {"barrier for electrons": "an error in a change of 1.63 eV, against a bar of 0.50 and 1.60 for predicting no change"}}, "known_limit": "Against 12 measured cases on GaN and SiC, ten of this method's conduction edges were within about 0.8 eV, as often high as low. MgO's was about 3 eV too low, and that of an oxide of Al and Ti 1.5 eV too high. So a change in the barrier for electrons between insulators was no better than predicting none. Where our DFT code holds a lanthanide's 4f shell in the core, it uses pslibrary's PAW files with an added f projector. That projector was set by agreement with VASP, so a repeat in VASP isn't wholly independent.", "caveats": ["The learned potential treated Er as Y. DFT has Er with its 4f shell in the core, so the edges leave out any 4f levels.", "By our own rule, a cell is partly crystallised if its cations' strongest Bragg peak is over half a perfect crystal's. Glassy ones have 0.15 to 0.4 of it, and some lie between.", "The hybrid's gaps of these glasses can miss those of real films by about 2 eV either way. Silica's is 9.9 eV against a measured 8.9 (Afanas'ev and Stesmans, 2000), and MgO's barriers on GaN are 2.3 eV for holes and 0.1 for electrons, against a measured 1.2 and 2.8 (Supardan and colleagues, 2019)."], "quench_ps": 13.8, "partly_crystallised": false, "strongest_bragg_peak_of_the_cations": 0.291, "barriers_ev": {"electrons": -0.118, "holes": 2.344}, "r2scan_gap_at_one_k_point_ev": 1.497, "largest_force_left_ev_angstrom": 0.066, "structure_from_learned_potential": {"lattice_angstrom": [[9.228, 5.328, 0.0], [-9.228, 5.328, 0.0], [0.0, 0.0, 45.023]], "sites_fractional": [["Si", 0.0006, 0.5022, 0.6081], ["Si", 0.1617, 0.8401, 0.6082], ["Si", 0.9946, 0.0033, 0.6083], ["Si", 0.1698, 0.3402, 0.6109], ["Si", 0.3303, 0.6673, 0.6094], ["Si", 0.3348, 0.1725, 0.6098], ["Si", 0.5025, 0.5025, 0.6079], ["Si", 0.6645, 0.8372, 0.6081], ["Si", 0.4958, 0.0028, 0.6095], ["Si", 0.6673, 0.3346, 0.6083], ["Si", 0.8321, 0.6671, 0.6071], ["Si", 0.8299, 0.1669, 0.6094], ["C", 0.1661, 0.6722, 0.595], ["C", 0.3318, 0.0043, 0.595], ["C", 0.1659, 0.1698, 0.5964], ["C", 0.3346, 0.5029, 0.5948], ["C", 0.4967, 0.8358, 0.5955], ["C", 0.501, 0.3349, 0.5944], ["C", 0.6667, 0.6707, 0.5946], ["C", 0.8306, 0.0032, 0.5941], ["C", 0.6649, 0.1673, 0.595], ["C", 0.8319, 0.5006, 0.5943], ["C", 0.9955, 0.8366, 0.5938], ["C", 0.9994, 0.3329, 0.5956], ["Si", 0.1669, 0.6678, 0.5531], ["Si", 0.3333, 0.0009, 0.553], ["Si", 0.1666, 0.1674, 0.5536], ["Si", 0.3332, 0.5003, 0.553], ["Si", 0.4991, 0.8337, 0.5532], ["Si", 0.5, 0.3331, 0.5527], ["Si", 0.6666, 0.6675, 0.5526], ["Si", 0.833, 0.0008, 0.5525], ["Si", 0.6664, 0.1666, 0.5529], ["Si", 0.8329, 0.4998, 0.5525], ["Si", 0.9992, 0.834, 0.5524], ["Si", 1.0, 0.3327, 0.5534], ["C", 0.1667, 0.5, 0.5389], ["C", 0.3333, 0.8333, 0.5389], ["C", 0.1667, 1.0, 0.5389], ["C", 0.3333, 0.3333, 0.5389], ["C", 0.5, 0.6667, 0.5389], ["C", 0.5, 0.1667, 0.5389], ["C", 0.6667, 0.5, 0.5389], ["C", 0.8333, 0.8333, 0.5389], ["C", 0.6667, 1.0, 0.5389], ["C", 0.8333, 0.3333, 0.5389], ["C", 0.0, 0.6667, 0.5389], ["C", 0.0, 0.1667, 0.5389], ["Si", 0.1667, 0.5, 0.4968], ["Si", 0.3333, 0.8333, 0.4968], ["Si", 0.1667, 1.0, 0.4968], ["Si", 0.3333, 0.3333, 0.4968], ["Si", 0.5, 0.6667, 0.4968], ["Si", 0.5, 0.1667, 0.4968], ["Si", 0.6667, 0.5, 0.4968], ["Si", 0.8333, 0.8333, 0.4968], ["Si", 0.6667, 1.0, 0.4968], ["Si", 0.8333, 0.3333, 0.4968], ["Si", 0.0, 0.6667, 0.4968], ["Si", 0.0, 0.1667, 0.4968], ["C", 0.1667, 0.6667, 0.4828], ["C", 0.3333, 0.0, 0.4828], ["C", 0.1667, 0.1667, 0.4828], ["C", 0.3333, 0.5, 0.4828], ["C", 0.5, 0.8333, 0.4828], ["C", 0.5, 0.3333, 0.4828], ["C", 0.6667, 0.6667, 0.4828], ["C", 0.8333, 0.0, 0.4828], ["C", 0.6667, 0.1667, 0.4828], ["C", 0.8333, 0.5, 0.4828], ["C", 0.0, 0.8333, 0.4828], ["C", 0.0, 0.3333, 0.4828], ["Si", 0.1667, 0.6667, 0.4409], ["Si", 0.3333, 0.0, 0.4409], ["Si", 0.1667, 0.1667, 0.4409], ["Si", 0.3333, 0.5, 0.4409], ["Si", 0.5, 0.8333, 0.4409], ["Si", 0.5, 0.3333, 0.4409], ["Si", 0.6667, 0.6667, 0.4409], ["Si", 0.8333, 0.0, 0.4409], ["Si", 0.6667, 0.1667, 0.4409], ["Si", 0.8333, 0.5, 0.4409], ["Si", 0.0, 0.8333, 0.4409], ["Si", 0.0, 0.3333, 0.4409], ["C", 1.0, 0.5, 0.427], ["C", 0.1667, 0.8333, 0.427], ["C", 0.0, 0.0, 0.427], ["C", 0.1667, 0.3333, 0.427], ["C", 0.3333, 0.6667, 0.427], ["C", 0.3333, 0.1667, 0.427], ["C", 0.5, 0.5, 0.427], ["C", 0.6667, 0.8333, 0.427], ["C", 0.5, 1.0, 0.427], ["C", 0.6667, 0.3333, 0.427], ["C", 0.8333, 0.6667, 0.427], ["C", 0.8333, 0.1667, 0.427], ["Si", 1.0, 0.5, 0.385], ["Si", 0.1667, 0.8333, 0.385], ["Si", 0.0, 0.0, 0.385], ["Si", 0.1667, 0.3333, 0.385], ["Si", 0.3333, 0.6667, 0.385], ["Si", 0.3333, 0.1667, 0.385], ["Si", 0.5, 0.5, 0.385], ["Si", 0.6667, 0.8333, 0.385], ["Si", 0.5, 1.0, 0.385], ["Si", 0.6667, 0.3333, 0.385], ["Si", 0.8333, 0.6667, 0.385], ["Si", 0.8333, 0.1667, 0.385], ["C", 0.1667, 0.6667, 0.371], ["C", 0.3333, 0.0, 0.371], ["C", 0.1667, 0.1667, 0.371], ["C", 0.3333, 0.5, 0.371], ["C", 0.5, 0.8333, 0.371], ["C", 0.5, 0.3333, 0.371], ["C", 0.6667, 0.6667, 0.371], ["C", 0.8333, 0.0, 0.371], ["C", 0.6667, 0.1667, 0.371], ["C", 0.8333, 0.5, 0.371], ["C", 0.0, 0.8333, 0.371], ["C", 0.0, 0.3333, 0.371], ["H", 0.1667, 0.6667, 0.3472], ["H", 0.3333, 0.0, 0.3472], ["H", 0.1667, 0.1667, 0.3472], ["H", 0.3333, 0.5, 0.3472], ["H", 0.5, 0.8333, 0.3472], ["H", 0.5, 0.3333, 0.3472], ["H", 0.6667, 0.6667, 0.3472], ["H", 0.8333, 0.0, 0.3472], ["H", 0.6667, 0.1667, 0.3472], ["H", 0.8333, 0.5, 0.3472], ["H", 0.0, 0.8333, 0.3472], ["H", 0.0, 0.3333, 0.3472], ["Si", 0.0028, 0.4995, 0.0002], ["Si", 0.1643, 0.8306, 0.0014], ["Si", 0.9935, 0.9956, 0.9992], ["Si", 0.1663, 0.3338, 0.9976], ["Si", 0.3314, 0.666, 0.0009], ["Si", 0.3353, 0.1617, 0.9995], ["Si", 0.4933, 0.4911, 0.9984], ["Si", 0.6604, 0.8293, 0.9998], ["Si", 0.4993, 0.9983, 0.0008], ["Si", 0.6704, 0.335, 0.9998], ["Si", 0.8321, 0.6634, 0.9983], ["Si", 0.8307, 0.1655, 0.0006], ["C", 0.1665, 0.6659, 0.0149], ["C", 0.3326, 0.9973, 0.0145], ["C", 0.1659, 0.1648, 0.0117], ["C", 0.3309, 0.498, 0.0135], ["C", 0.4978, 0.8315, 0.0145], ["C", 0.4994, 0.33, 0.0137], ["C", 0.6622, 0.6619, 0.012], ["C", 0.8288, 0.9967, 0.014], ["C", 0.6655, 0.1656, 0.0142], ["C", 0.8356, 0.5002, 0.0141], ["C", 0.9971, 0.8322, 0.0138], ["C", 1.0, 0.3305, 0.0134], ["Si", 0.1665, 0.6665, 0.0563], ["Si", 0.3334, 1.0, 0.0562], ["Si", 0.1666, 0.1666, 0.0549], ["Si", 0.3328, 0.4993, 0.0555], ["Si", 0.4998, 0.833, 0.0562], ["Si", 0.5, 0.3329, 0.0556], ["Si", 0.6657, 0.6654, 0.0549], ["Si", 0.8325, 0.9992, 0.0558], ["Si", 0.6666, 0.1667, 0.056], ["Si", 0.8338, 0.5003, 0.0556], ["Si", 0.9991, 0.8331, 0.0557], ["Si", 0.0003, 0.3328, 0.0555], ["C", 0.1667, 0.5, 0.0698], ["C", 0.3333, 0.8333, 0.0698], ["C", 0.1667, 1.0, 0.0698], ["C", 0.3333, 0.3333, 0.0698], ["C", 0.5, 0.6667, 0.0698], ["C", 0.5, 0.1667, 0.0698], ["C", 0.6667, 0.5, 0.0698], ["C", 0.8333, 0.8333, 0.0698], ["C", 0.6667, 1.0, 0.0698], ["C", 0.8333, 0.3333, 0.0698], ["C", 0.0, 0.6667, 0.0698], ["C", 0.0, 0.1667, 0.0698], ["Si", 0.1667, 0.5, 0.1118], ["Si", 0.3333, 0.8333, 0.1118], ["Si", 0.1667, 1.0, 0.1118], ["Si", 0.3333, 0.3333, 0.1118], ["Si", 0.5, 0.6667, 0.1118], ["Si", 0.5, 0.1667, 0.1118], ["Si", 0.6667, 0.5, 0.1118], ["Si", 0.8333, 0.8333, 0.1118], ["Si", 0.6667, 1.0, 0.1118], ["Si", 0.8333, 0.3333, 0.1118], ["Si", 0.0, 0.6667, 0.1118], ["Si", 0.0, 0.1667, 0.1118], ["C", 0.1667, 0.6667, 0.1259], ["C", 0.3333, 0.0, 0.1259], ["C", 0.1667, 0.1667, 0.1259], ["C", 0.3333, 0.5, 0.1259], ["C", 0.5, 0.8333, 0.1259], ["C", 0.5, 0.3333, 0.1259], ["C", 0.6667, 0.6667, 0.1259], ["C", 0.8333, 0.0, 0.1259], ["C", 0.6667, 0.1667, 0.1259], ["C", 0.8333, 0.5, 0.1259], ["C", 0.0, 0.8333, 0.1259], ["C", 0.0, 0.3333, 0.1259], ["Si", 0.1667, 0.6667, 0.1678], ["Si", 0.3333, 0.0, 0.1678], ["Si", 0.1667, 0.1667, 0.1678], ["Si", 0.3333, 0.5, 0.1678], ["Si", 0.5, 0.8333, 0.1678], ["Si", 0.5, 0.3333, 0.1678], ["Si", 0.6667, 0.6667, 0.1678], ["Si", 0.8333, 0.0, 0.1678], ["Si", 0.6667, 0.1667, 0.1678], ["Si", 0.8333, 0.5, 0.1678], ["Si", 0.0, 0.8333, 0.1678], ["Si", 0.0, 0.3333, 0.1678], ["C", 1.0, 0.5, 0.1816], ["C", 0.1667, 0.8333, 0.1816], ["C", 0.0, 0.0, 0.1816], ["C", 0.1667, 0.3333, 0.1816], ["C", 0.3333, 0.6667, 0.1816], ["C", 0.3333, 0.1667, 0.1816], ["C", 0.5, 0.5, 0.1816], ["C", 0.6667, 0.8333, 0.1816], ["C", 0.5, 1.0, 0.1816], ["C", 0.6667, 0.3333, 0.1816], ["C", 0.8333, 0.6667, 0.1816], ["C", 0.8333, 0.1667, 0.1816], ["Si", 1.0, 0.5, 0.2237], ["Si", 0.1667, 0.8333, 0.2237], ["Si", 0.0, 0.0, 0.2237], ["Si", 0.1667, 0.3333, 0.2237], ["Si", 0.3333, 0.6667, 0.2237], ["Si", 0.3333, 0.1667, 0.2237], ["Si", 0.5, 0.5, 0.2237], ["Si", 0.6667, 0.8333, 0.2237], ["Si", 0.5, 1.0, 0.2237], ["Si", 0.6667, 0.3333, 0.2237], ["Si", 0.8333, 0.6667, 0.2237], ["Si", 0.8333, 0.1667, 0.2237], ["C", 0.1667, 0.6667, 0.2377], ["C", 0.3333, 0.0, 0.2377], ["C", 0.1667, 0.1667, 0.2377], ["C", 0.3333, 0.5, 0.2377], ["C", 0.5, 0.8333, 0.2377], ["C", 0.5, 0.3333, 0.2377], ["C", 0.6667, 0.6667, 0.2377], ["C", 0.8333, 0.0, 0.2377], ["C", 0.6667, 0.1667, 0.2377], ["C", 0.8333, 0.5, 0.2377], ["C", 0.0, 0.8333, 0.2377], ["C", 0.0, 0.3333, 0.2377], ["H", 0.1667, 0.6667, 0.2615], ["H", 0.3333, 0.0, 0.2615], ["H", 0.1667, 0.1667, 0.2615], ["H", 0.3333, 0.5, 0.2615], ["H", 0.5, 0.8333, 0.2615], ["H", 0.5, 0.3333, 0.2615], ["H", 0.6667, 0.6667, 0.2615], ["H", 0.8333, 0.0, 0.2615], ["H", 0.6667, 0.1667, 0.2615], ["H", 0.8333, 0.5, 0.2615], ["H", 0.0, 0.8333, 0.2615], ["H", 0.0, 0.3333, 0.2615], ["Ti", 0.2192, 0.5198, 0.9307], ["Ti", 0.6524, 0.3663, 0.8171], ["O", 0.67, 0.3278, 0.6456], ["O", 0.7749, 0.2818, 0.702], ["Ti", 0.735, 0.2982, 0.8707], ["O", 0.5204, 0.4979, 0.6438], ["O", 0.5735, 0.7267, 0.8029], ["O", 0.8828, 0.0843, 0.8058], ["Er", 0.5648, 0.184, 0.9304], ["Ti", 0.9484, 0.8282, 0.6663], ["Ti", 0.685, 0.7699, 0.8407], ["O", 0.3798, 0.6918, 0.911], ["O", 0.3104, 0.6722, 0.7595], ["Er", 0.0052, 0.7935, 0.7394], ["Er", 0.6446, 0.9835, 0.7977], ["O", 0.2867, 0.4066, 0.9074], ["O", 0.667, 0.4725, 0.698], ["O", 0.6052, 0.9004, 0.8479], ["Ti", 0.4926, 0.3573, 0.672], ["O", 0.1648, 0.9926, 0.8465], ["O", 0.1307, 0.0464, 0.7013], ["O", 0.65, 0.8409, 0.9628], ["O", 0.0544, 0.8186, 0.9103], ["O", 0.5656, 0.3055, 0.8546], ["Er", 0.2825, 0.9943, 0.6806], ["O", 0.8388, 0.9243, 0.8599], ["O", 0.4157, 0.9248, 0.8065], ["O", 0.8714, 0.2679, 0.7583], ["O", 0.4736, 0.3182, 0.9115], ["O", 0.5964, 0.6224, 0.8648], ["O", 0.6806, 0.3361, 0.9642], ["O", 0.6441, 0.9549, 0.9157], ["Er", 0.9973, 0.6626, 0.8177], ["O", 0.1888, 0.3631, 0.6467], ["O", 0.8526, 0.2139, 0.8602], ["O", 0.066, 0.5237, 0.7955], ["O", 0.4905, 0.0169, 0.646], ["O", 0.4634, 0.456, 0.9628], ["O", 0.5993, 0.108, 0.8798], ["Er", 0.3443, 0.0148, 0.7714], ["O", 0.5018, 0.4923, 0.7565], ["Ti", 0.637, 0.1689, 0.6717], ["Er", 0.438, 0.4048, 0.8708], ["Er", 0.4416, 0.833, 0.7267], ["O", 0.9067, 0.1163, 0.7085], ["O", 0.3499, 0.1899, 0.6463], ["O", 0.9381, 0.5509, 0.7342], ["Ti", 0.0705, 0.1341, 0.7271], ["O", 0.1332, 0.5018, 0.6974], ["O", 0.3248, 0.6571, 0.6454], ["O", 0.1055, 0.8428, 0.7844], ["Ti", 0.3331, 0.3091, 0.9366], ["O", 0.3409, 0.1496, 0.9626], ["O", 0.3853, 0.408, 0.6931], ["Er", 0.6004, 0.6241, 0.7132], ["O", 0.0906, 0.5233, 0.9097], ["O", 0.66, 0.9387, 0.7498], ["O", 0.0239, 0.7548, 0.692], ["Er", 0.0332, 0.9812, 0.8854], ["O", 0.8343, 0.4458, 0.8389], ["Er", 0.9217, 0.3013, 0.8119], ["Ti", 0.2805, 0.5176, 0.6749], ["O", 0.7634, 0.7018, 0.751], ["O", 0.3623, 0.9484, 0.9136], ["O", 0.4965, 0.1851, 0.6913], ["O", 0.6736, 0.2132, 0.8068], ["O", 0.2565, 0.422, 0.8085], ["O", 0.0058, 0.9993, 0.7552], ["Ti", 0.7391, 0.0282, 0.8775], ["O", 0.8411, 0.6669, 0.6441], ["O", 0.1652, 0.8313, 0.9653], ["O", 0.1454, 0.8657, 0.6435], ["O", 0.9661, 0.9888, 0.9627], ["O", 0.2778, 0.1687, 0.787], ["Ti", 0.2109, 0.9502, 0.9329], ["O", 0.437, 0.6725, 0.6985], ["O", 0.0258, 0.5064, 0.9646], ["O", 0.9686, 0.9946, 0.6451], ["Er", 0.0985, 0.4802, 0.7465], ["O", 0.2005, 0.7263, 0.8417], ["Ti", 0.7834, 0.9851, 0.6724], ["O", 0.8378, 0.6596, 0.9628], ["Er", 0.71, 0.3799, 0.7411], ["O", 0.5153, 0.4286, 0.8095], ["O", 0.0016, 0.5008, 0.6432], ["O", 0.3361, 0.6747, 0.9641], ["Er", 0.3092, 0.6604, 0.8071], ["O", 0.2025, 0.1093, 0.9163], ["Er", 0.0321, 0.9981, 0.8046], ["Ti", 0.3328, 0.3595, 0.7809], ["O", 0.5779, 0.1303, 0.7481], ["O", 0.8217, 0.7459, 0.8155], ["Er", 0.3441, 0.9382, 0.8563], ["O", 0.1785, 0.3455, 0.9608], ["O", 0.2804, 0.9071, 0.7274], ["O", 0.825, 0.1563, 0.9636], ["O", 0.7669, 0.3761, 0.9058], ["Er", 0.9281, 0.5753, 0.9318], ["Ti", 0.6589, 0.6153, 0.784], ["Ti", 0.821, 0.0084, 0.9435], ["O", 0.7584, 0.4999, 0.7859], ["Er", 0.9162, 0.5133, 0.6831], ["O", 0.638, 0.0035, 0.6931], ["Ti", 0.7513, 0.1222, 0.7324], ["Ti", 0.4701, 0.8327, 0.9361], ["O", 0.4973, 0.9942, 0.9643], ["O", 0.9024, 0.0708, 0.9069], ["O", 0.8084, 0.8327, 0.6907], ["O", 0.8063, 0.1462, 0.6464], ["O", 0.1856, 0.3123, 0.7487], ["O", 0.6709, 0.852, 0.6444]]}, "structure_after_r2scan": {"lattice_angstrom": [[9.228, 5.328, 0.0], [-9.228, 5.328, 0.0], [0.0, 0.0, 45.023]], "sites_fractional": [["Si", 0.0001, 0.5018, 0.6086], ["Si", 0.1622, 0.8395, 0.6086], ["Si", 0.9943, 0.0021, 0.6086], ["Si", 0.1696, 0.3394, 0.611], ["Si", 0.3304, 0.6663, 0.6096], ["Si", 0.3342, 0.1718, 0.6099], ["Si", 0.5022, 0.5018, 0.608], ["Si", 0.664, 0.8362, 0.6083], ["Si", 0.4955, 0.002, 0.6095], ["Si", 0.6673, 0.3343, 0.6082], ["Si", 0.832, 0.6662, 0.6072], ["Si", 0.8298, 0.1662, 0.6095], ["C", 0.1661, 0.6715, 0.5955], ["C", 0.3316, 0.0037, 0.5952], ["C", 0.1652, 0.1689, 0.5967], ["C", 0.3345, 0.5022, 0.595], ["C", 0.4966, 0.835, 0.5958], ["C", 0.5006, 0.3345, 0.5946], ["C", 0.6666, 0.67, 0.5949], ["C", 0.8305, 0.0024, 0.5945], ["C", 0.6648, 0.1668, 0.5951], ["C", 0.8321, 0.5002, 0.5944], ["C", 0.9958, 0.8359, 0.5941], ["C", 0.9993, 0.3327, 0.596], ["Si", 0.1669, 0.6678, 0.5532], ["Si", 0.3332, 0.0007, 0.5531], ["Si", 0.1664, 0.1671, 0.5536], ["Si", 0.3332, 0.5002, 0.5531], ["Si", 0.499, 0.8335, 0.5532], ["Si", 0.4999, 0.333, 0.5528], ["Si", 0.6665, 0.6674, 0.5527], ["Si", 0.833, 0.0006, 0.5527], ["Si", 0.6664, 0.1665, 0.5529], ["Si", 0.8329, 0.4997, 0.5526], ["Si", 0.9992, 0.8338, 0.5525], ["Si", 0.9999, 0.3326, 0.5535], ["C", 0.1667, 0.5, 0.5389], ["C", 0.3333, 0.8333, 0.5389], ["C", 0.1667, 1.0, 0.5389], ["C", 0.3333, 0.3333, 0.5389], ["C", 0.5, 0.6667, 0.5389], ["C", 0.5, 0.1667, 0.5389], ["C", 0.6667, 0.5, 0.5389], ["C", 0.8333, 0.8333, 0.5389], ["C", 0.6667, 1.0, 0.5389], ["C", 0.8333, 0.3333, 0.5389], ["C", 0.0, 0.6667, 0.5389], ["C", 0.0, 0.1667, 0.5389], ["Si", 0.1667, 0.5, 0.4968], ["Si", 0.3333, 0.8333, 0.4968], ["Si", 0.1667, 1.0, 0.4968], ["Si", 0.3333, 0.3333, 0.4968], ["Si", 0.5, 0.6667, 0.4968], ["Si", 0.5, 0.1667, 0.4968], ["Si", 0.6667, 0.5, 0.4968], ["Si", 0.8333, 0.8333, 0.4968], ["Si", 0.6667, 1.0, 0.4968], ["Si", 0.8333, 0.3333, 0.4968], ["Si", 0.0, 0.6667, 0.4968], ["Si", 0.0, 0.1667, 0.4968], ["C", 0.1667, 0.6667, 0.4828], ["C", 0.3333, 0.0, 0.4828], ["C", 0.1667, 0.1667, 0.4828], ["C", 0.3333, 0.5, 0.4828], ["C", 0.5, 0.8333, 0.4828], ["C", 0.5, 0.3333, 0.4828], ["C", 0.6667, 0.6667, 0.4828], ["C", 0.8333, 0.0, 0.4828], ["C", 0.6667, 0.1667, 0.4828], ["C", 0.8333, 0.5, 0.4828], ["C", 0.0, 0.8333, 0.4828], ["C", 0.0, 0.3333, 0.4828], ["Si", 0.1667, 0.6667, 0.4409], ["Si", 0.3333, 0.0, 0.4409], ["Si", 0.1667, 0.1667, 0.4409], ["Si", 0.3333, 0.5, 0.4409], ["Si", 0.5, 0.8333, 0.4409], ["Si", 0.5, 0.3333, 0.4409], ["Si", 0.6667, 0.6667, 0.4409], ["Si", 0.8333, 0.0, 0.4409], ["Si", 0.6667, 0.1667, 0.4409], ["Si", 0.8333, 0.5, 0.4409], ["Si", 0.0, 0.8333, 0.4409], ["Si", 0.0, 0.3333, 0.4409], ["C", 1.0, 0.5, 0.427], ["C", 0.1667, 0.8333, 0.427], ["C", 0.0, 0.0, 0.427], ["C", 0.1667, 0.3333, 0.427], ["C", 0.3333, 0.6667, 0.427], ["C", 0.3333, 0.1667, 0.427], ["C", 0.5, 0.5, 0.427], ["C", 0.6667, 0.8333, 0.427], ["C", 0.5, 1.0, 0.427], ["C", 0.6667, 0.3333, 0.427], ["C", 0.8333, 0.6667, 0.427], ["C", 0.8333, 0.1667, 0.427], ["Si", 1.0, 0.5, 0.385], ["Si", 0.1667, 0.8333, 0.385], ["Si", 0.0, 0.0, 0.385], ["Si", 0.1667, 0.3333, 0.385], ["Si", 0.3333, 0.6667, 0.385], ["Si", 0.3333, 0.1667, 0.385], ["Si", 0.5, 0.5, 0.385], ["Si", 0.6667, 0.8333, 0.385], ["Si", 0.5, 1.0, 0.385], ["Si", 0.6667, 0.3333, 0.385], ["Si", 0.8333, 0.6667, 0.385], ["Si", 0.8333, 0.1667, 0.385], ["C", 0.1667, 0.6667, 0.371], ["C", 0.3333, 0.0, 0.371], ["C", 0.1667, 0.1667, 0.371], ["C", 0.3333, 0.5, 0.371], ["C", 0.5, 0.8333, 0.371], ["C", 0.5, 0.3333, 0.371], ["C", 0.6667, 0.6667, 0.371], ["C", 0.8333, 0.0, 0.371], ["C", 0.6667, 0.1667, 0.371], ["C", 0.8333, 0.5, 0.371], ["C", 0.0, 0.8333, 0.371], ["C", 0.0, 0.3333, 0.371], ["H", 0.1667, 0.6667, 0.3472], ["H", 0.3333, 0.0, 0.3472], ["H", 0.1667, 0.1667, 0.3472], ["H", 0.3333, 0.5, 0.3472], ["H", 0.5, 0.8333, 0.3472], ["H", 0.5, 0.3333, 0.3472], ["H", 0.6667, 0.6667, 0.3472], ["H", 0.8333, 0.0, 0.3472], ["H", 0.6667, 0.1667, 0.3472], ["H", 0.8333, 0.5, 0.3472], ["H", 0.0, 0.8333, 0.3472], ["H", 0.0, 0.3333, 0.3472], ["Si", 0.004, 0.4997, 0.9995], ["Si", 0.1668, 0.8308, 0.9999], ["Si", 0.9975, 0.9959, 0.9997], ["Si", 0.1697, 0.3348, 0.9977], ["Si", 0.3343, 0.6647, 0.0015], ["Si", 0.3377, 0.1627, 0.9996], ["Si", 0.4969, 0.4922, 0.9993], ["Si", 0.6664, 0.8293, 0.0012], ["Si", 0.5015, 0.9974, 0.9996], ["Si", 0.6712, 0.3334, 0.0], ["Si", 0.8346, 0.6628, 0.9984], ["Si", 0.8332, 0.1649, 0.0005], ["C", 0.1688, 0.6665, 0.0143], ["C", 0.335, 0.9969, 0.0135], ["C", 0.1685, 0.1654, 0.0116], ["C", 0.3333, 0.4977, 0.0139], ["C", 0.5011, 0.8321, 0.0142], ["C", 0.5013, 0.3299, 0.0139], ["C", 0.6656, 0.6617, 0.0126], ["C", 0.8331, 0.9977, 0.0143], ["C", 0.6669, 0.1637, 0.0138], ["C", 0.8368, 0.4992, 0.014], ["C", 0.0004, 0.8318, 0.0134], ["C", 0.002, 0.331, 0.0129], ["Si", 0.1667, 0.6667, 0.0559], ["Si", 0.3338, 0.9995, 0.0557], ["Si", 0.167, 0.1667, 0.055], ["Si", 0.3329, 0.4991, 0.0557], ["Si", 0.5002, 0.8334, 0.0561], ["Si", 0.5002, 0.3328, 0.0557], ["Si", 0.6662, 0.6652, 0.0553], ["Si", 0.8332, 0.9995, 0.0561], ["Si", 0.6665, 0.166, 0.0558], ["Si", 0.8341, 0.5, 0.0555], ["Si", 0.9999, 0.8329, 0.0555], ["Si", 0.0005, 0.3329, 0.0554], ["C", 0.1667, 0.5, 0.0698], ["C", 0.3333, 0.8333, 0.0698], ["C", 0.1667, 1.0, 0.0698], ["C", 0.3333, 0.3333, 0.0698], ["C", 0.5, 0.6667, 0.0698], ["C", 0.5, 0.1667, 0.0698], ["C", 0.6667, 0.5, 0.0698], ["C", 0.8333, 0.8333, 0.0698], ["C", 0.6667, 1.0, 0.0698], ["C", 0.8333, 0.3333, 0.0698], ["C", 0.0, 0.6667, 0.0698], ["C", 0.0, 0.1667, 0.0698], ["Si", 0.1667, 0.5, 0.1118], ["Si", 0.3333, 0.8333, 0.1118], ["Si", 0.1667, 1.0, 0.1118], ["Si", 0.3333, 0.3333, 0.1118], ["Si", 0.5, 0.6667, 0.1118], ["Si", 0.5, 0.1667, 0.1118], ["Si", 0.6667, 0.5, 0.1118], ["Si", 0.8333, 0.8333, 0.1118], ["Si", 0.6667, 1.0, 0.1118], ["Si", 0.8333, 0.3333, 0.1118], ["Si", 0.0, 0.6667, 0.1118], ["Si", 0.0, 0.1667, 0.1118], ["C", 0.1667, 0.6667, 0.1259], ["C", 0.3333, 0.0, 0.1259], ["C", 0.1667, 0.1667, 0.1259], ["C", 0.3333, 0.5, 0.1259], ["C", 0.5, 0.8333, 0.1259], ["C", 0.5, 0.3333, 0.1259], ["C", 0.6667, 0.6667, 0.1259], ["C", 0.8333, 0.0, 0.1259], ["C", 0.6667, 0.1667, 0.1259], ["C", 0.8333, 0.5, 0.1259], ["C", 0.0, 0.8333, 0.1259], ["C", 0.0, 0.3333, 0.1259], ["Si", 0.1667, 0.6667, 0.1678], ["Si", 0.3333, 0.0, 0.1678], ["Si", 0.1667, 0.1667, 0.1678], ["Si", 0.3333, 0.5, 0.1678], ["Si", 0.5, 0.8333, 0.1678], ["Si", 0.5, 0.3333, 0.1678], ["Si", 0.6667, 0.6667, 0.1678], ["Si", 0.8333, 0.0, 0.1678], ["Si", 0.6667, 0.1667, 0.1678], ["Si", 0.8333, 0.5, 0.1678], ["Si", 0.0, 0.8333, 0.1678], ["Si", 0.0, 0.3333, 0.1678], ["C", 1.0, 0.5, 0.1816], ["C", 0.1667, 0.8333, 0.1816], ["C", 0.0, 0.0, 0.1816], ["C", 0.1667, 0.3333, 0.1816], ["C", 0.3333, 0.6667, 0.1816], ["C", 0.3333, 0.1667, 0.1816], ["C", 0.5, 0.5, 0.1816], ["C", 0.6667, 0.8333, 0.1816], ["C", 0.5, 1.0, 0.1816], ["C", 0.6667, 0.3333, 0.1816], ["C", 0.8333, 0.6667, 0.1816], ["C", 0.8333, 0.1667, 0.1816], ["Si", 1.0, 0.5, 0.2237], ["Si", 0.1667, 0.8333, 0.2237], ["Si", 0.0, 0.0, 0.2237], ["Si", 0.1667, 0.3333, 0.2237], ["Si", 0.3333, 0.6667, 0.2237], ["Si", 0.3333, 0.1667, 0.2237], ["Si", 0.5, 0.5, 0.2237], ["Si", 0.6667, 0.8333, 0.2237], ["Si", 0.5, 1.0, 0.2237], ["Si", 0.6667, 0.3333, 0.2237], ["Si", 0.8333, 0.6667, 0.2237], ["Si", 0.8333, 0.1667, 0.2237], ["C", 0.1667, 0.6667, 0.2377], ["C", 0.3333, 0.0, 0.2377], ["C", 0.1667, 0.1667, 0.2377], ["C", 0.3333, 0.5, 0.2377], ["C", 0.5, 0.8333, 0.2377], ["C", 0.5, 0.3333, 0.2377], ["C", 0.6667, 0.6667, 0.2377], ["C", 0.8333, 0.0, 0.2377], ["C", 0.6667, 0.1667, 0.2377], ["C", 0.8333, 0.5, 0.2377], ["C", 0.0, 0.8333, 0.2377], ["C", 0.0, 0.3333, 0.2377], ["H", 0.1667, 0.6667, 0.2615], ["H", 0.3333, 0.0, 0.2615], ["H", 0.1667, 0.1667, 0.2615], ["H", 0.3333, 0.5, 0.2615], ["H", 0.5, 0.8333, 0.2615], ["H", 0.5, 0.3333, 0.2615], ["H", 0.6667, 0.6667, 0.2615], ["H", 0.8333, 0.0, 0.2615], ["H", 0.6667, 0.1667, 0.2615], ["H", 0.8333, 0.5, 0.2615], ["H", 0.0, 0.8333, 0.2615], ["H", 0.0, 0.3333, 0.2615], ["Ti", 0.235, 0.5339, 0.9297], ["Ti", 0.6606, 0.3609, 0.8186], ["O", 0.6691, 0.3266, 0.6456], ["O", 0.776, 0.2839, 0.7025], ["Ti", 0.7676, 0.321, 0.8734], ["O", 0.5179, 0.4965, 0.6441], ["O", 0.5842, 0.7288, 0.8037], ["O", 0.8868, 0.081, 0.805], ["Er", 0.5698, 0.1929, 0.9298], ["Ti", 0.9472, 0.8246, 0.6666], ["Ti", 0.7003, 0.7787, 0.8414], ["O", 0.3945, 0.7079, 0.9121], ["O", 0.31, 0.6705, 0.7587], ["Er", 0.0092, 0.793, 0.7387], ["Er", 0.6467, 0.9786, 0.7993], ["O", 0.3072, 0.4237, 0.9069], ["O", 0.6729, 0.474, 0.6982], ["O", 0.6247, 0.9131, 0.8484], ["Ti", 0.4947, 0.3567, 0.6718], ["O", 0.1702, 0.9946, 0.8447], ["O", 0.1299, 0.042, 0.7015], ["O", 0.6646, 0.839, 0.9639], ["O", 0.0601, 0.838, 0.9094], ["O", 0.5881, 0.3117, 0.8573], ["Er", 0.2847, 0.9979, 0.6802], ["O", 0.8576, 0.9306, 0.8596], ["O", 0.4168, 0.9206, 0.8063], ["O", 0.8749, 0.2711, 0.7584], ["O", 0.4861, 0.3276, 0.913], ["O", 0.6193, 0.6319, 0.8659], ["O", 0.6771, 0.3284, 0.9646], ["O", 0.6634, 0.9376, 0.915], ["Er", 0.9976, 0.6554, 0.8146], ["O", 0.1896, 0.361, 0.647], ["O", 0.8751, 0.2266, 0.8593], ["O", 0.0719, 0.5182, 0.7945], ["O", 0.4902, 0.0159, 0.6463], ["O", 0.4708, 0.4621, 0.9634], ["O", 0.6484, 0.1348, 0.8881], ["Er", 0.3482, 0.012, 0.7708], ["O", 0.5103, 0.4867, 0.7566], ["Ti", 0.637, 0.1677, 0.6713], ["Er", 0.4643, 0.4172, 0.8735], ["Er", 0.4401, 0.8259, 0.7257], ["O", 0.903, 0.1113, 0.7097], ["O", 0.3492, 0.1883, 0.6466], ["O", 0.9469, 0.5534, 0.7348], ["Ti", 0.0667, 0.1282, 0.7272], ["O", 0.1372, 0.5019, 0.6976], ["O", 0.3262, 0.6553, 0.6458], ["O", 0.1117, 0.8406, 0.783], ["Ti", 0.3389, 0.3188, 0.9376], ["O", 0.3446, 0.1534, 0.9623], ["O", 0.3886, 0.4054, 0.6937], ["Er", 0.6058, 0.6209, 0.7136], ["O", 0.1098, 0.5454, 0.9088], ["O", 0.6451, 0.9421, 0.751], ["O", 0.0232, 0.7501, 0.6923], ["Er", 0.0515, 0.0004, 0.8841], ["O", 0.8481, 0.4487, 0.8381], ["Er", 0.9221, 0.2967, 0.8109], ["Ti", 0.2842, 0.5153, 0.6747], ["O", 0.7684, 0.6907, 0.7508], ["O", 0.3598, 0.9872, 0.9068], ["O", 0.4967, 0.1849, 0.691], ["O", 0.6803, 0.206, 0.8084], ["O", 0.2715, 0.4295, 0.8061], ["O", 0.0043, 0.9912, 0.7551], ["Ti", 0.7611, 0.042, 0.8781], ["O", 0.84, 0.6654, 0.6443], ["O", 0.1698, 0.834, 0.9632], ["O", 0.1477, 0.8654, 0.6442], ["O", 0.9756, 0.9913, 0.963], ["O", 0.2812, 0.1639, 0.7859], ["Ti", 0.2207, 0.9703, 0.9321], ["O", 0.4433, 0.6682, 0.699], ["O", 0.0269, 0.5106, 0.964], ["O", 0.9679, 0.9914, 0.6457], ["Er", 0.1007, 0.477, 0.7462], ["O", 0.1944, 0.7194, 0.8397], ["Ti", 0.7813, 0.9823, 0.6726], ["O", 0.8413, 0.6607, 0.9629], ["Er", 0.718, 0.3915, 0.7413], ["O", 0.5281, 0.4277, 0.8104], ["O", 0.9995, 0.4999, 0.6438], ["O", 0.3475, 0.6724, 0.9647], ["Er", 0.3079, 0.6571, 0.8057], ["O", 0.2043, 0.1285, 0.9171], ["Er", 0.0324, 0.991, 0.8035], ["Ti", 0.3359, 0.3552, 0.779], ["O", 0.5833, 0.1512, 0.7488], ["O", 0.8336, 0.7501, 0.8145], ["Er", 0.3269, 0.9276, 0.8548], ["O", 0.1865, 0.349, 0.9606], ["O", 0.2888, 0.9097, 0.7265], ["O", 0.8282, 0.1522, 0.9634], ["O", 0.7945, 0.4152, 0.9063], ["Er", 0.9563, 0.6079, 0.9322], ["Ti", 0.6658, 0.6113, 0.7853], ["Ti", 0.836, 0.0126, 0.9427], ["O", 0.7688, 0.4986, 0.787], ["Er", 0.9212, 0.5121, 0.6838], ["O", 0.6369, 0.0036, 0.6938], ["Ti", 0.7446, 0.1283, 0.7332], ["Ti", 0.5025, 0.8286, 0.94], ["O", 0.5012, 0.9892, 0.962], ["O", 0.9211, 0.0863, 0.9063], ["O", 0.8063, 0.8285, 0.6913], ["O", 0.8058, 0.1446, 0.6469], ["O", 0.1845, 0.3078, 0.7485], ["O", 0.6696, 0.8504, 0.6449]]}, "definitions": "The barrier for holes is the channel's valence edge less the insulator's, and that for electrons is the insulator's conduction edge less the channel's. By our own rule, the glass's valence edge passes over one filled level for every 20 anions, which in oxides usually puts it 0.2 to 0.7 eV under the highest, and with nitrogen can put it further. Its conduction edge passes over up to as many empty levels that are spread over fewer than ten atoms.", "run_times": ["r²SCAN and HSE06 on the channel's crystal in our DFT code (8 atoms): 8 s on 16 vCPUs (Intel Xeon).", "melt, quench and vibrations of the glass with PET-MAD, 6 runs (99 atoms): 1,523 to 1,860 s each on 4 vCPUs (AMD EPYC).", "r²SCAN relaxation of the glass in our DFT code, 6 runs (99 atoms): 269 to 565 s each on 16 vCPUs (Intel Xeon).", "levels of the glass in our DFT code, once with HSE06 and twice with dielectric-dependent PBE0, 6 runs (99 atoms): 310 to 851 s each on 16 vCPUs (Intel Xeon).", "melt and quench of the insulator on the channel with PET-MAD, 10 runs (279 atoms): 729 to 2,580 s each on 16 vCPUs (AMD EPYC, Intel Xeon).", "r²SCAN relaxation of the stack in our DFT code, 10 runs (375 atoms): 301 to 792 s each on 16 vCPUs (Intel Xeon)."]}